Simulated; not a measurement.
{"formula": "CuAlTe2", "space_group": "I-42d", "property": "surface energy and band edges", "of": {"face": "(1 0 2)", "termination": "CuAlTe2, with CuAlTe2 at 2.12 Å beneath it as cut"}, "method": {"name": "r²SCAN+rVV10 on a slab, with HSE06 for the band edges that are marked so", "program": "dft", "known_error": "In our tests on ten faces, ionisation energies were on average 0.4 eV off in HSE06 and 0.8 in r²SCAN, and up to 1.1 and 1.7 too low (MgO), and seven faces' affinities 0.3 and 0.4 eV off on average, and up to 0.9 and 1.2; the surface energy is untested."}, "notes": ["The band edges are the crystal's own, and leave out the face's states in the gap.", "The cut breaks 3.9 Al–Te (2.63 Å) and 3.9 Cu–Te (2.57 Å) bonds per nm², for the two new faces together.", "The slab is bare and stoichiometric. A learned potential (PET-OMat) chose its cut and starting positions, from which r²SCAN+rVV10 relaxed it, with its middle held. A reconstruction may have been missed.", "The remaining notes are on the crystal's structure and ground state.", "r²SCAN+rVV10 puts Cu's and Ag's filled d levels too high, so such a compound's gap is typically 0.6 to 1.1 eV too narrow, and can close.", "With spin–orbit coupling a gap in r²SCAN+rVV10 is usually too narrow, so it needn't be nearer the real one than the gap without."], "caution": "Some of these results are doubtful; see the notes after them.", "structure": {"cell": {"a": 6.015, "c": 11.953}, "sites": [["Cu", "4a", 0, 0, 0], ["Al", "4b", 0, 0, 0.5], ["Te", "8d", 0.2408, 0.25, 0.125]], "relaxed_in": "r²SCAN+rVV10", "starting_structure": "a calculated one from the Materials Project", "slab": {"atoms": 64, "thickness_A": 17.0, "surface_cell": {"a": 6.02, "b": 16.96, "gamma": 90.0}}}, "values": {"surface_energy_J_per_m2": 0.57, "ionisation_energy_eV": 4.97, "electron_affinity_eV": 3.27, "ionisation_energy_hse06_eV": 5.39, "electron_affinity_hse06_eV": 3.12, "gap_at_face_eV": 0.89, "empty_surface_states_below_conduction_bottom_eV": 0.81, "tensile_surface_stress_averaged_over_directions_N_per_m": 0.5, "outer_atoms_move_out_from_slab_middle_A": {"Te": {"least": 0.03, "greatest": 0.44}, "Al": -0.75, "Cu": -0.6}}, "ground_state": {"method": "r²SCAN+rVV10", "program": "dft", "energy_above_hull_meV_per_atom": 0, "magnetic_order": "none"}, "notes_on_the_results": {"notes": ["Relaxing moves Al atoms by up to 1.0 Å, so the values are of a face that has rearranged, and may no longer end as it was cut.", "The values leave out spin–orbit coupling, which takes the crystal's gap from 1.70 to 1.54 eV, and can move both band edges."]}, "run_times": {"this_property": ["The learned potential PET-OMat, first guess at the structure, which DFT may not use (8 atoms): 11 s on 4 vCPUs (Intel Xeon).", "The learned potential PET-OMat, screening and relaxations of candidate slabs, 4 runs (at most 128 atoms): from 40 s (1 face) to 3.1 min (13 faces) on 16 vCPUs (Intel Xeon), summing to 6.7 min.", "r²SCAN+rVV10 relaxation in a fixed cell, 6 runs (cell with vacuum): from 1.9 min (32 atoms, 9 k-points, 4 steps) to 47 min (64 atoms, 8 k-points, 8 steps) on 16 vCPUs, summing to 72 min.", "r²SCAN+rVV10 single point, 6 runs: from 18 s (8 atoms, 54 k-points) to 2.3 min (24 atoms, 4 k-points, cell with vacuum) on 4 vCPUs, summing to 6.7 min.", "r²SCAN+rVV10 single point, 11 runs: from 19 s (8 atoms, 160 k-points) to 5.5 min (64 atoms, 10 k-points, cell with vacuum) on 16 vCPUs, summing to 24 min.", "r²SCAN+rVV10 single point with band energies, 3 runs (cell with vacuum): from 1.7 min (32 atoms, 12 k-points, bands at 20 k-points) to 18 min (64 atoms, 10 k-points, bands at 14 k-points) on 16 vCPUs, summing to 26 min.", "r²SCAN+rVV10 single point with band energies, 2 runs (8 atoms, bands at 1 k-point): 28 s (32 k-points) and 31 s (75 k-points) on 4 vCPUs (Intel Xeon).", "HSE06 single point with band energies (8 atoms, 75 k-points, bands at 4 k-points): 56 s on 16 vCPUs (AMD EPYC).", "HSE06 single point, 3 runs (cell with vacuum): from 2.9 min (24 atoms, 4 k-points) to 35 min (40 atoms, 3 k-points) on 16 vCPUs, summing to 48 min.", "Together these used 48 vCPU-hours.", "These runs were for 4 cuts of its faces together."]}}